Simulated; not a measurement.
{"formula": "CaSn2S5", "space_group": "P-1", "property": "refractive index and optical absorption", "method": {"name": "r²SCAN+rVV10 by independent particles, moved to HSE06's gap, without excitons, local fields, phonons or spin–orbit coupling", "program": "dft", "known_error": "In our tests on 54 crystals with direct gaps over 1.2 eV, it missed the refractive index measured below the gap by 3% on average, while Abbe numbers were about a quarter too high, and absorption near the edge was often only half the measured."}, "notes": ["The onsets share the error of HSE06's gap. In our tests on 150 semiconductors to which it gave 1 to 4 eV, HSE06 missed the measured gap by 0.3 eV on average, and was up to about 1 eV too narrow in ionic ones.", "The remaining notes are on the crystal's structure and ground state.", "The gap in r²SCAN+rVV10 is typically 20 to 30% too narrow, by our tests."], "caution": "Some of these results are doubtful; see the notes after them.", "values": {"refractive_index_at_long_wavelengths": 2.62, "electronic_permittivity": 6.84, "refractive_index_at_589_nm": 2.94, "refractive_index_at_589_nm_by_polarisation": {"at 42° from a": 2.85, "at 44° from b": 2.95, "at 27° from c": 3.02}, "birefringence_at_long_wavelengths": 0.14, "birefringence_at_589_nm": 0.167, "abbe_number": null, "onset_of_direct_absorption_at_1_per_μm_eV": 1.8, "onset_above_band_gap_eV": 0.07, "onset_of_direct_absorption_at_10_per_μm_eV": 2.48, "direct_absorption_at_589_nm_per_μm": 2.4, "efficiency_of_an_ideal_solar_cell_0.5_μm_thick_by_direct_absorption_percent": 24.7}, "structure": {"cell": {"a": 6.866, "b": 7.134, "c": 8.988, "alpha": 105.22, "beta": 102.71, "gamma": 106.2}, "sites": [["Ca", "2i", 0.3692, 0.678, 0.2012], ["Sn", "1a", 0, 0, 0], ["Sn", "1b", 0, 0, 0.5], ["Sn", "2i", 0.3051, 0.671, 0.7401], ["S", "2i", 0.0413, 0.6484, 0.8753], ["S", "2i", 0.0953, 0.9034, 0.2428], ["S", "2i", 0.2908, 0.3526, 0.5561], ["S", "2i", 0.331, 0.9045, 0.5926], ["S", "2i", 0.3858, 0.2478, 0.0298]], "relaxed_in": "r²SCAN+rVV10", "starting_structure": "a calculated one from the Alexandria database"}, "ground_state": {"method": "r²SCAN+rVV10", "program": "dft", "energy_above_hull_meV_per_atom": 95, "magnetic_order": "none"}, "notes_on_the_results": {"notes": ["Every transition is moved up by 0.49 eV, which makes the least direct gap 1.75 eV, as in HSE06. The band gap in HSE06 is 1.73 eV, and without phonons nothing is absorbed between the two.", "The transition across r²SCAN+rVV10's least direct gap, at Γ, is allowed: its Kane energy 2|p|²/m is 1.69 eV, as a mean over polarisations.", "Some polarisation reaches 1 per μm at 1.75 eV, and at 2.25 eV all of them do, a spread of 0.50 eV. The first polarisation lies at 51° from c and the last at 27° from a, 85° apart.", "Up to 9 eV, the mean ε₂, smoothed by 0.1 eV, has peaks of 7.2 at 3.9 eV and 9.3 at 6.1 eV.", "Light of 589 nm lies above the direct gap, so the index there is the real part of a complex one, which we haven't tested and which can change fast with the wavelength. The mean index rises by 0.1320 from 656 to 486 nm, for an Abbe number of 14.7, which doesn't count, since the crystal absorbs at or near those wavelengths.", "Sunlight (AM1.5G) offers 21.7 mA/cm² above the band gap of 1.73 eV, of which a film 500 nm thick on a mirror, with no reflection at its front, absorbs 18.8. With only the radiative loss of a perfect absorber with that gap, a film's efficiency would be 24.7%.", "The remaining notes are on the crystal's structure and ground state.", "Another structure of this formula, one from the Materials Project in space group Pbam, lies 18 meV per atom below the crystal."]}, "run_times": {"this_property": ["HSE06 single point with band energies (16 atoms, 48 k-points, bands at 5 k-points): 37 s on 32 vCPUs (Intel Xeon).", "r²SCAN+rVV10 single point with independent-particle optics (16 atoms, 48 k-points, 150 bands, k·p interpolation between the k-points): 25 s on 16 vCPUs (AMD EPYC).", "r²SCAN+rVV10 single point with independent-particle optics (16 atoms, 48 k-points, 1 k-point for the optics, 34 empty bands): 22 s on 16 vCPUs (Intel Xeon).", "Together these used 32 vCPU-minutes."]}}